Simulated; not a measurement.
{"formula": "Sr3LaY3Te8", "space_group": "R-3m", "property": "orbital make-up of the electronic states", "method": {"name": "r²SCAN+rVV10, with Löwdin's projections of the states", "program": "our DFT code", "known_error": "In our tests on 61 crystals, our DFT code and VASP agreed within 0.05 eV on a centre and 1 point on a share nine times in ten, but another choice of orbitals often changes a share by 10 to 60% of itself, and typically moves a centre by 0.1 eV, or by 0.3 for an early metal's d and 0.7 for a metal's p."}, "notes": ["Our DFT code projects the states on free atoms' orbitals, made orthogonal by Löwdin's method, and our own script averages over energy, so counts and shares are approximate.", "A shell's centre is the mean energy of the middle 80% of its filled states, over all its element's atoms, and its marks are the means around their 10% and 90% points. Its count includes its share of the bonds, so a formally empty shell has one too.", "Energies are from the Fermi level, and states are counted down to −12 eV, or −17 for La 5d, Y 4d, Te 5s and Te 5p. A shell may have gaps between its marks, so its centre is a mean and needn't be a level. Weight in a distant band can pull a mark far out, and the centre too.", "Densities of states are of both spins, and are converged to about 5%, except beside narrow peaks and in dips. Those at the Fermi level are averaged over about 0.1 eV, so beside a steep edge they take in its tail.", "The rest of the states lies in shells that aren't named, such as most elements' outer s, or in no orbital, as between the atoms. Most metals' empty p shells aren't projected on, so their neighbours' counts and shares take in part of that weight.", "The empty d shell of Sr is projected on for the shares, and not for the counts.", "The d shells of Sr, La and Y are wide enough to take in part of the neighbours' states, so their weight in the filled states and at the Fermi level can be too high.", "The f shell of La is empty in the free atom, so its count is mixed in from other states, and its weight in the filled states and at the Fermi level depends much on the projection.", "These states are calculated without spin–orbit coupling, which would split Te 5p."], "structure": {"cell": {"a": 8.9, "c": 22.595}, "sites": [["Sr", "9d", 0.5, 0, 0.5], ["La", "3a", 0, 0, 0], ["Y", "9e", 0.5, 0, 0], ["Te", "6c", 0, 0, 0.256], ["Te", "18h", 0.1587, 0.8413, 0.5867]], "relaxed_in": "r²SCAN+rVV10", "starting_structure": "a calculated one from the Alexandria database"}, "values": {"filled_shells": {"La 5d": {"electrons_per_atom": 2.0, "centre_eV": null, "lower_mark_eV": null, "upper_mark_eV": -1.1}, "La 4f": {"electrons_per_atom": 0.2, "centre_eV": -2.7, "lower_mark_eV": -4.8, "upper_mark_eV": -1.1}, "Y 4d": {"electrons_per_atom": 2.0, "centre_eV": null, "lower_mark_eV": null, "upper_mark_eV": -0.3}, "Te 5s": {"electrons_per_atom": 1.7, "centre_eV": -12.06, "lower_mark_eV": -12.6, "upper_mark_eV": -11.6}, "Te 5p": {"electrons_per_atom": 4.8, "centre_eV": -3.7, "lower_mark_eV": -4.9, "upper_mark_eV": -2.6}}, "states_at_the_fermi_level_per_eV_per_atom": 0.32, "mean_states_per_eV_per_atom_in_ranges_from_the_fermi_level": {"−1.5 to 0 eV": 0.089, "−0.3 to 0 eV": 0.27, "0 to 0.3 eV": 0.42, "0 to 1.5 eV": 1.06}, "shares_at_the_fermi_level_percent": {"Y 4d": 54, "Sr 4d": 19, "La 5d": 11, "Te 5p": 9, "La 4f": 1, "the rest": 6}, "states_at_the_fermi_level_per_eV_per_atom_of_its_element": {"Sr 4d": 0.3, "La 5d": 0.53, "La 4f": 0.069, "Y 4d": 0.87, "Te 5s": 0.003, "Te 5p": 0.052}}, "ground_state": {"method": "r²SCAN+rVV10", "program": "our DFT code", "energy_above_hull_meV_per_atom": 41, "magnetic_order": "none"}, "notes_on_the_results": {"notes": ["Part of La 5d lies far down, among the s bands, which pull its lower mark down to −9.6 eV, and can pull its centre too, which comes out at −3.70 eV, so neither is given as a value.", "Part of Y 4d lies far down, among the s bands, which pull its lower mark down to −9.4 eV, and can pull its centre too, which comes out at −3.66 eV, so neither is given as a value.", "Within 1.5 eV of the Fermi level the density of states, per eV and atom and averaged over about 0.1 eV, is highest (3.22) at +1.35 eV. It stays above half of that from +1.18 to +1.48 eV. Unaveraged, it is under 0.002, as in a gap or a very light band, from about −1.89 to −0.79 eV.", "The remaining notes are on the crystal's structure and ground state.", "The ground state's Fermi level lies about 0.8 eV above a gap of about 1.1 eV, with 2 electrons between them for every 15 atoms."]}, "run_times": {"this_property": ["Our DFT code, r²SCAN+rVV10 single point with density of states, 2 runs (15 atoms, 5×5×5 k-mesh, 9×9×9 k-mesh for the density of states): 64 to 78 s each on 16 vCPUs (Intel Xeon).", "Of these, the runs added for the analysis of the shells (methods run: r²SCAN+rVV10) used 17 vCPU-minutes.", "Of these, the runs added for the analysis of the Fermi level (methods run: r²SCAN+rVV10) used 21 vCPU-minutes.", "A calculation may also rest on runs that weren't added for it."]}}